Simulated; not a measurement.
{"formula": "Sc6Sn2Ge", "space_group": "P-62m", "property": "relaxed structure and formation energy", "method": {"name": "r²SCAN", "program": "dft", "known_error": "On alloys and other crystals with few anions or none in our tests, it missed measured formation enthalpies by 0.05 eV per atom and volumes by 1.5% on average. Its competing phases and elements may have used any of our builds. Put on one zero, their energies agreed within 0.13 meV per atom in nine of ten, but about one magnetic run in fifty ended in another state."}, "notes": ["A learned potential took the relaxation's first steps, and DFT finished it. No distortion of lower symmetry was looked for, except any that an order of spins or orbitals brings, so the crystal may be unstable against one.", "The values with spin–orbit coupling rest on a further run, with no atom moved and the spins started along c. All the others leave it out.", "The hull is built from a list of measured and predicted phases of these elements, in the same method. Most of those were relaxed by a learned potential and then loosely by DFT, which in a few left the potential's cell as it was.", "In our tests the cohesive energies of 22 transition metals missed by 0.4 eV per atom on average, and a compound carries its elements' errors in proportion.", "The states at the Fermi level are averaged over about 0.1 eV.", "A label such as Sc1 counts that element's sites, in the structure's order.", "The formation energy is relative to hcp Sc (ferromagnetic in r²SCAN, unlike the real metal; the moments lower that metal by about 40 meV per Sc atom), grey Sn and diamond Ge.", "Our list of phases has no other structure of this formula, so none was compared.", "r²SCAN puts grey tin, the reference for Sn, about 0.1 eV per atom too far below white tin, the metal (against the real difference in Mehl et al., arXiv:2010.07168). So a metal's formation energy can be about 0.1 eV too high for each Sn atom, as our fit to measured intermetallics also finds, with a wide scatter. That changes its energy above the hull only where elemental Sn is a competing phase.", "r²SCAN can give a metal moments that are too large, or that the real one lacks, and can choose the wrong order."], "structure": {"cell": {"a": 7.658, "c": 4.045}, "sites": [["Sc", "3f", 0.2448, 0, 0], ["Sc", "3g", 0.597, 0, 0.5], ["Sn", "2c", "1/3", "2/3", 0], ["Ge", "1b", 0, 0, 0.5]], "relaxed_in": "r²SCAN", "before_relaxation": {"source": "a calculated one from the Alexandria database", "space_group": "P-62m", "cell": {"a": 7.766, "c": 3.918}, "sites": [["Sc", "3f", 0.251, 0, 0], ["Sc", "3g", 0.6049, 0, 0.5], ["Sn", "2c", "1/3", "2/3", 0], ["Ge", "1b", 0, 0, 0.5]]}}, "values": {"formation_energy_eV_per_atom": -0.711, "energy_above_hull_meV_per_atom": 10, "cohesive_energy_eV_per_atom": 4.55, "band_gap_eV": 0.0, "states_at_fermi_level_per_eV_per_atom": 0.4, "unenhanced_sommerfeld_coefficient_mJ_per_K2_per_mol_of_atoms": 0.93, "density_g_per_cm3": 4.69, "volume_Å3_per_atom": 22.83, "magnetic_order": "ferromagnetic", "kind_of_order_is_decided_in_this_method": true, "net_moment_μB_per_formula_unit": 5.92, "formation_energy_with_spin_orbit_eV_per_atom": -0.712, "band_gap_with_spin_orbit_eV": 0.0, "states_at_fermi_level_with_spin_orbit_per_eV_per_atom": 0.39, "dimensions_of_bonding": 3, "is_polar": false, "nearest_neighbours_Å": {"Sc–Ge": 2.76, "Sc–Sn": 2.95}, "neighbours": {"Sc1": "2 Ge at 2.76 Å, 2 Sn at 2.95 Å and 8 Sc (2 at 3.25 and 6 at 3.37 Å)", "Sc2": "1 Ge at 3.09 Å, 4 Sn at 3.09 Å and 6 Sc at 3.37 Å", "Sn": "9 Sc (3 at 2.95 and 6 at 3.09 Å)", "Ge": "9 Sc (6 at 2.76 and 3 at 3.09 Å) [tricapped trigonal prism]"}, "lowest_mixture_of_other_formulas": [{"formula": "Sc5Sn3", "space_group": "P6_3/mcm", "share_of_atoms": 0.37, "formation_energy_eV_per_atom": -0.753, "structure_is_from": "the Materials Project"}, {"formula": "Sc3Sn", "space_group": "P6_3/mmc", "share_of_atoms": 0.333, "formation_energy_eV_per_atom": -0.509, "structure_is_from": "the Materials Project"}, {"formula": "Sc5Ge3", "space_group": "P6_3/mcm", "share_of_atoms": 0.296, "formation_energy_eV_per_atom": -0.919, "structure_is_from": "the Materials Project"}], "energy_above_that_mixture_meV_per_atom": 10}, "run_times": {"relaxation_and_ground_state": ["The learned potential PET-MAD, first guess at the structure, which DFT may not use (9 atoms): 15 s on 4 vCPUs (AMD EPYC).", "r²SCAN single point, 8 runs (9 atoms): from 9 s (250 k-points, light settings) to 92 s (250 k-points, spin-polarised, light settings) on 4 vCPUs (AMD EPYC), summing to 5.7 min.", "r²SCAN single point, 6 runs (18 atoms, spin-polarised): from 15 s (5×5×5 k-mesh, light settings) to 1.9 min (180 k-points, light settings) on 16 vCPUs (AMD EPYC), summing to 6.0 min.", "r²SCAN relaxation, 2 runs (spin-polarised): 29 s (9 atoms, 250 k-points, 6 steps) and 62 s (18 atoms, 135 k-points, 5 steps) on 16 vCPUs (AMD EPYC).", "r²SCAN single point with band energies (9 atoms, 588 k-points, bands at 120 k-points, spin-polarised): 34 s on 16 vCPUs (AMD EPYC).", "r²SCAN single point with density of states (9 atoms, 112 k-points, 896-point k-mesh for the density of states, spin-polarised): 13 s on 16 vCPUs (AMD EPYC).", "r²SCAN+SOC single point with density of states (9 atoms, 112 k-points, 896-point k-mesh for the density of states): 37 s on 16 vCPUs (AMD EPYC).", "Together these used 2.8 vCPU-hours."]}}